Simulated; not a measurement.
{"formula": "HfRh2IrB", "space_group": "P4/mmm", "property": "orbital make-up of the electronic states", "method": {"name": "r²SCAN, with Löwdin's projections of the states", "program": "our DFT code", "known_error": "In our tests on 61 crystals, our DFT code and VASP agreed within 0.05 eV on a centre and 1 point on a share nine times in ten, but another choice of orbitals often changes a share by 10 to 60% of itself, and typically moves a centre by 0.1 eV, or by 0.3 for an early metal's d and 0.7 for a metal's p."}, "notes": ["Our DFT code projects the states on free atoms' orbitals, made orthogonal by Löwdin's method, and our own script averages over energy, so counts and shares are approximate.", "A shell's centre is the mean energy of the middle 80% of its filled states, over all its element's atoms, and its marks are the means around their 10% and 90% points. Its count includes its share of the bonds, so a formally empty shell has one too.", "Energies are from the Fermi level, and states are counted down to −12 eV, or −17 for Hf 5d and B 2p. A shell may have gaps between its marks, so its centre is a mean and needn't be a level. Weight in a distant band can pull a mark far out, and the centre too.", "Densities of states are of both spins, and are converged to about 5%, except beside narrow peaks and in dips. Those at the Fermi level are averaged over about 0.1 eV, so beside a steep edge they take in its tail.", "The rest of the states lies in shells that aren't named, such as most elements' outer s, or in no orbital, as between the atoms. Most metals' empty p shells aren't projected on, so their neighbours' counts and shares take in part of that weight.", "These states are calculated without spin–orbit coupling, which would split Hf 5d and Ir 5d."], "structure": {"cell": {"a": 4.112, "c": 4.105}, "sites": [["Hf", "1a", 0, 0, 0], ["Rh", "2e", 0, 0.5, 0.5], ["Ir", "1c", 0.5, 0.5, 0], ["B", "1d", 0.5, 0.5, 0.5]], "relaxed_in": "r²SCAN", "starting_structure": "a calculated one from the Alexandria database"}, "values": {"filled_shells": {"Hf 5d": {"electrons_per_atom": 2.6, "centre_eV": -3.78, "lower_mark_eV": -6.1, "upper_mark_eV": -2.0}, "Rh 4d": {"electrons_per_atom": 8.3, "centre_eV": -3.5, "lower_mark_eV": -6.2, "upper_mark_eV": -1.3}, "Ir 5d": {"electrons_per_atom": 8.0, "centre_eV": -3.87, "lower_mark_eV": -6.5, "upper_mark_eV": -1.5}, "B 2p": {"electrons_per_atom": 2.5, "centre_eV": -5.75, "lower_mark_eV": -7.9, "upper_mark_eV": -2.6}}, "states_at_the_fermi_level_per_eV_per_atom": 0.038, "mean_states_per_eV_per_atom_in_ranges_from_the_fermi_level": {"−1.5 to 0 eV": 0.36, "−0.3 to 0 eV": 0.13, "0 to 0.3 eV": 0.026, "0 to 1.5 eV": 0.63}, "shares_at_the_fermi_level_percent": {"Rh 4d": 53, "Ir 5d": 40, "B 2p": 2, "Hf 5d": 1, "the rest": 4}, "states_at_the_fermi_level_per_eV_per_atom_of_its_element": {"Hf 5d": 0.002, "Rh 4d": 0.05, "Ir 5d": 0.075, "B 2p": 0.004}}, "ground_state": {"method": "r²SCAN", "program": "our DFT code", "energy_above_hull_meV_per_atom": 84, "magnetic_order": "none"}, "notes_on_the_results": {"notes": ["Within 1.5 eV of the Fermi level the density of states, per eV and atom and averaged over about 0.1 eV, is highest (1.13) at +1.40 eV. Within 1.5 eV of the Fermi level it is lowest (0.021) at +0.10 eV."]}, "run_times": {"this_property": ["Our DFT code, r²SCAN single point with density of states (5 atoms, 9×9×9 k-mesh, 16×16×16 k-mesh for the density of states): 28 s on 4 vCPUs (AMD EPYC)."]}}